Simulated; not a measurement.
{"formula": "Rb3InNp3S8", "space_group": "R-3m", "property": "Bader charges", "method": {"name": "r²SCAN+rVV10, with Bader's analysis of the density", "program": "our DFT code", "known_error": "In our tests on over 100 crystals, our DFT code's and VASP's mean charges of an element differed by 0.01 e in the median, and by about 0.3 e at most, in perchlorates, where our DFT code's match a calculation with all the electrons."}, "notes": ["Sites are numbered by element in the order of the structure's list, and are given only where an element's atoms differ by 0.05 e or more.", "A Bader charge is not an oxidation state: in a salt it's usually smaller, and in an alloy it also counts how the atoms share the space.", "Our own script averages the atoms' charges, and gives any maximum of the density on a bond between two like atoms of a non-metal or metalloid to those atoms.", "Electrons between the atoms, as in an electride, count as an atom's unless the density has a maximum there.", "The values leave out spin–orbit coupling.", "The remaining notes are on the crystal's structure and ground state.", "A partly filled 5f shell has several states in r²SCAN, and a calculation can end in one that is up to 0.1 eV per atom above the lowest, with another gap and another ranking of the magnetic orders.", "The ground state's moments on neptunium are the spins alone, without the orbital moments that spin–orbit coupling brings. The real moments on neptunium, and their order, may be quite different, or they may vanish.", "r²SCAN puts the filled 5f levels of neptunium too high and the empty ones too low, which can close a gap, and then makes its magnetic order unreliable.", "r²SCAN+rVV10 can give a metal moments that are too large, or that the real one lacks, and can choose the wrong order."], "caution": "The crystal's structure or ground state is in some doubt; see the notes after the results.", "structure": {"cell": {"a": 8.056, "c": 23.299}, "sites": [["Rb", "9d", 0.5, 0, 0.5], ["In", "3a", 0, 0, 0], ["Np", "9e", 0.5, 0, 0], ["S", "6c", 0, 0, 0.2682], ["S", "18h", 0.1623, 0.8377, 0.0633]], "relaxed_in": "r²SCAN+rVV10", "starting_structure": "a calculated one from the Alexandria database"}, "values": {"mean_charges_e": {"Rb": 0.82, "In": 1.43, "Np": 1.96, "S": -1.22}, "charges_of_unlike_sites_e": {"S1": -1.28, "S2": -1.2}, "mean_basin_volumes_Å3": {"Rb": 28.2, "In": 16.0, "Np": 20.4, "S": 32.4}}, "ground_state": {"method": "r²SCAN+rVV10", "program": "our DFT code", "energy_above_hull_meV_per_atom": 50, "magnetic_order": "ferromagnetic", "kind_of_order_is_decided_in_this_method": false}, "notes_on_the_results": {"notes": ["The basins leave out 3% of the cell, where the density is under 0.001 electrons per bohr³.", "The remaining notes are on the crystal's structure and ground state.", "The magnetic order is undecided, since the lowest states are too close to rank with confidence."]}, "run_times": {"this_property": ["Our DFT code, r²SCAN+rVV10 single point with Bader charges (15 atoms, 6×6×6 k-mesh, spin-polarised): 2.7 min on 16 vCPUs (Intel Xeon)."]}}